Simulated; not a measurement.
{"formula": "BaRh4Bi12", "space_group": "Im-3", "property": "orbital make-up of the electronic states", "method": {"name": "r²SCAN+rVV10, with Löwdin's projections of the states", "program": "our DFT code", "known_error": "In our tests on 61 crystals, our DFT code and VASP agreed within 0.05 eV on a centre and 1 point on a share nine times in ten, but another choice of orbitals often changes a share by 10 to 60% of itself, and typically moves a centre by 0.1 eV, or by 0.3 for an early metal's d and 0.7 for a metal's p."}, "notes": ["Our DFT code projects the states on free atoms' orbitals, made orthogonal by Löwdin's method, and our own script averages over energy, so counts and shares are approximate.", "A shell's centre is the mean energy of the middle 80% of its filled states, over all its element's atoms, and its marks are the means around their 10% and 90% points. Its count includes its share of the bonds, so a formally empty shell has one too.", "Energies are from the Fermi level, and states are counted down to −12 eV, or −17 for Ba 5p, Bi 6s and Bi 6p. A shell may have gaps between its marks, so its centre is a mean and needn't be a level. Weight in a distant band can pull a mark far out, and the centre too.", "Densities of states are of both spins, and are converged to about 5%, except beside narrow peaks and in dips. Those at the Fermi level are averaged over about 0.1 eV, so beside a steep edge they take in its tail.", "The rest of the states lies in shells that aren't named, such as most elements' outer s, or in no orbital, as between the atoms. Most metals' empty p shells aren't projected on, so their neighbours' counts and shares take in part of that weight.", "The empty d shell of Ba is projected on for the shares, and not for the counts.", "The d shell of Ba is wide enough to take in part of the neighbours' states, so its weight at the Fermi level can be too high.", "These states are calculated without spin–orbit coupling, which would split Ba 5p and Bi 6p."], "structure": {"cell": {"a": 9.754}, "sites": [["Ba", "2a", 0, 0, 0], ["Rh", "8c", 0.25, 0.25, 0.25], ["Bi", "24g", 0, 0.1604, 0.339]], "relaxed_in": "r²SCAN+rVV10", "starting_structure": "a calculated one from the Alexandria database"}, "values": {"filled_shells": {"Ba 5p": {"electrons_per_atom": 6.0, "centre_eV": -14.53, "lower_mark_eV": -14.6, "upper_mark_eV": -13.7}, "Rh 4d": {"electrons_per_atom": 8.4, "centre_eV": -2.78, "lower_mark_eV": -4.3, "upper_mark_eV": -1.5}, "Bi 6s": {"electrons_per_atom": 1.8, "centre_eV": -11.23, "lower_mark_eV": -12.8, "upper_mark_eV": -7.4}, "Bi 6p": {"electrons_per_atom": 3.2, "centre_eV": -3.13, "lower_mark_eV": -6.4, "upper_mark_eV": -1.1}}, "states_at_the_fermi_level_per_eV_per_atom": 0.57, "mean_states_per_eV_per_atom_in_ranges_from_the_fermi_level": {"−1.5 to 0 eV": 0.43, "−0.3 to 0 eV": 0.36, "0 to 0.3 eV": 0.55, "0 to 1.5 eV": 0.49}, "shares_at_the_fermi_level_percent": {"Bi 6p": 45, "Rh 4d": 34, "Bi 6s": 13, "Ba 5d": 3, "the rest": 6}, "states_at_the_fermi_level_per_eV_per_atom_of_its_element": {"Ba 5d": 0.24, "Rh 4d": 0.82, "Bi 6s": 0.1, "Bi 6p": 0.36}}, "ground_state": {"method": "r²SCAN+rVV10", "program": "our DFT code", "energy_above_hull_meV_per_atom": 0, "magnetic_order": "none"}, "notes_on_the_results": {"notes": ["Within 1.5 eV of the Fermi level the density of states, per eV and atom and averaged over about 0.1 eV, is highest (0.88) at the lower end of that range. Within 1.5 eV of the Fermi level it is lowest (0.032) at −0.40 eV."]}, "run_times": {"this_property": ["Our DFT code, r²SCAN+rVV10 single point with density of states, 2 runs (17 atoms, 5×5×5 k-mesh, 10×10×10 k-mesh for the density of states): 30 to 55 s each on 16 vCPUs.", "Of these, the runs added for the analysis of the shells (methods run: r²SCAN+rVV10) used 8.0 vCPU-minutes.", "Of these, the runs added for the analysis of the Fermi level (methods run: r²SCAN+rVV10) used 15 vCPU-minutes.", "A calculation may also rest on runs that weren't added for it."]}}